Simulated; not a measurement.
{"formula": "C6H3ClF3NO", "space_group": "P2_1/c", "property": "effective masses", "method": {"name": "r²SCAN+rVV10 without spin–orbit coupling or phonons, as the bare bands' conductivity masses, averaged over each edge's carriers at 300 K", "program": "The DFT code and BoltzTraP2 26.3.1"}, "notes": ["A carrier's mass is the harmonic mean over directions.", "The distance to the next band is the least at one k-point, among the states within 0.1 eV of the edge.", "A density-of-states mass gives the effective density of states at 300 K, and can lie under the conductivity mass where a band isn't parabolic.", "Values are capped at 50 mₑ. A heavier mass is only rough, and the interpolation's noise can make it far too light.", "Coordinates of k are in the reciprocal axes of the conventional cell.", "The remaining notes are on the crystal's structure and ground state.", "In a crystal of molecules, the gap in r²SCAN+rVV10 was typically 35 to 45% narrower than by G₀W₀ in our tests."], "values": {"electron_mass_mₑ": 29, "electron_masses_by_direction_mₑ": {"along b": 17, "at 5° from c": 34, "at 5° from the normal to the bc plane": "over 50"}, "electron_density_of_states_mass_mₑ": 17, "effective_density_of_conduction_states_at_300_K_per_cm3": 1.8e+21, "conduction_bottom_at": "Γ", "distance_to_the_next_conduction_band_eV": 0.0, "hole_mass_mₑ": 25, "hole_masses_by_direction_mₑ": {"at 9° from a": 15, "along b": 34, "at 9° from the normal to the ab plane": 42}, "hole_density_of_states_mass_mₑ": 12, "effective_density_of_valence_states_at_300_K_per_cm3": 1.1e+21, "valence_top_at": "zone-boundary point k = (0.5, 0, 0)", "distance_to_the_next_valence_band_eV": 0.0}, "structure": {"cell": {"a": 10.637, "b": 8.342, "c": 7.792, "beta": 101.7}, "sites": [["C", "4e", 0.0925, 0.1161, 0.3733], ["C", "4e", 0.1954, 0.1961, 0.4914], ["C", "4e", 0.2001, 0.6328, 0.9731], ["C", "4e", 0.2925, 0.1134, 0.5955], ["C", "4e", 0.2953, 0.5554, 0.0867], ["C", "4e", 0.4033, 0.6459, 0.1953], ["H", "4e", 0.0374, 0.615, 0.7885], ["H", "4e", 0.1945, 0.7613, 0.9561], ["H", "4e", 0.367, 0.1773, 0.6847], ["O", "4e", 0.0006, 0.6817, 0.2211], ["N", "4e", 0.1049, 0.5487, 0.8729], ["Cl", "4e", 0.1886, 0.0981, 0.9941], ["F", "4e", 0.3787, 0.696, 0.7001], ["F", "4e", 0.4313, 0.5934, 0.3621], ["F", "4e", 0.4865, 0.1313, 0.366]], "relaxed_in": "r²SCAN+rVV10", "starting_structure": "a measured one from the Crystallography Open Database"}, "ground_state": {"method": "r²SCAN+rVV10", "program": "dft", "energy_above_hull_meV_per_atom": 199, "magnetic_order": "none"}, "notes_on_the_results": {"notes": ["Electrons, whose edge lies at Γ: 16.9 mₑ along b, 33.8 at 5° from c and 66 at 5° from the normal to the bc plane, with a harmonic mean of 28.9. Their density-of-states mass, with all bands and valleys, is 17.1 mₑ. At the edge's own wavevector, the next band lies 0.12 eV higher. Among the states within 0.1 eV of the edge, that vertical distance falls to zero.", "The interpolation failed our checks on a uniform k-mesh of 90 points, so these masses are from one of 224, with any finer points near the band edges.", "The remaining notes are on the crystal's structure and ground state.", "Its volume ends 6% smaller than in the measured structure from which it began. The calculation leaves out thermal and zero-point expansion."], "on_the_method": {"known_error": "We have no test on crystals of molecules or on bands as narrow as its electrons' and holes', whose masses depend strongly on the functional, and whose real carriers often hop as small polarons."}}, "run_times": {"this_property": ["r²SCAN+rVV10 single point with band energies, 9 runs (60 atoms, 18 k-points): from 28 s (bands at 32 k-points) to 2.7 min (bands at 320 k-points) on 16 vCPUs, summing to 13 min.", "BoltzTraP2, band interpolation and Boltzmann transport, 2 runs (60 atoms, 8 bands): 3 s (112 irreducible k-points) and 5 s (499 irreducible k-points) on 4 vCPUs (Intel Xeon).", "Together these used 3.5 vCPU-hours."]}}